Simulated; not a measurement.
{"material": "amorphous SiO₂/largely crystalline HfO₂ with an oxide layer of 75% B and 25% Zr", "family": "dipole layers between amorphous silica and largely crystalline hafnia", "design": {"dopant": "B", "codopant": "Zr", "share": 25}, "added_cations_1e14_per_cm2": {"B": 5.44, "Zr": 1.81}, "method": "Learned potentials made this structure. NEP89 quenched the two films, and PET-MAD relaxed them, and then, with every mass set to 25 u, melted the middle of the stack at 5000 K, held it at 3200 K for 4.5 ps, cooled it to 1400 K in 9 ps and then to 100 K, and relaxed it. r²SCAN at 500 eV (PAW, Γ point, dipole correction) then relaxed it for up to 12 steps, towards 0.12 eV/Å. Atoms tagged 0 stayed where the potentials put them, and those tagged 2 moved as one body. The undoped stacks' and crystalline oxides' values were calculated beforehand in the DFT code, with the same PAW files. A threshold shift is the vacuum step of a blank, which is the same stack with a layer of HfO₂, less this stack's.", "check_against_measurements": "This method missed its check: for six elements, differences between mean shifts were 0.32 V off, where 0.25 was allowed and predicting no change gives 0.44. That supports a large change's direction, and not its size. The other quantities are unchecked. No measured shift was compared for B. No measured shift was compared for Zr.", "limits": "There is no silicon channel, gate metal or fixed charge, and the layer was put at the interface by hand. The potentials have no explicit long-range electrostatics. PET-MAD's energies favour large dipoles more than r²SCAN's do, so it probably exaggerates differences between layers. The slab's free faces can set its gap. The melt's height is fixed by an assumed volume for each oxide, which the added thickness mostly repeats.", "note": "This is one small glass. Its step scatters from glass to glass by 0.6 to 1.2 V, depending on the layer, so only the mean of many is a prediction. A state's shares are as the DFT code divides it among the atoms, and another division would give other shares.", "zero_of_the_shifts": "The blank only adds HfO₂ to HfO₂, which should shift nothing, yet its vacuum step lies 0.26 ± 0.05 V from that of the stack with no layer, for an unknown cause. So the zero of these shifts is unsure by about that much, and those from the blank were mostly more negative than the measured ones. This layer's mean shift is negative from the blank and positive from the stack with no layer, so the calculation doesn't show which way it moves a threshold.", "threshold_shift_of_all_cells_V": {"mean": -0.006, "standard_error": 0.083, "cells": 126, "mean_from_the_stack_with_no_layer": 0.252}, "r2SCAN": {"vacuum_step_hafnia_less_silica_eV": -1.472, "slab_gap_eV": 4.267, "highest_filled_state_shares": {"Si": 0.0, "O": 0.93, "Hf": 0.05, "B": 0.02, "Zr": 0.0}, "lowest_empty_state_shares": {"Si": 0.0, "O": 0.38, "Hf": 0.53, "B": 0.01, "Zr": 0.08}, "threshold_shift_V": 0.099, "largest_force_left_eV_per_angstrom": 1.867, "dopants": {"B": {"effective_coordination_number": 3.07, "oxygen_bond_angstrom": 1.384, "share_of_its_oxygens_on_Si": 0.33, "share_of_its_oxygens_on_Hf": 0.72}, "Zr": {"effective_coordination_number": 4.35, "oxygen_bond_angstrom": 2.02, "share_of_its_oxygens_on_Si": 0.44, "share_of_its_oxygens_on_Hf": 0.56}}, "Si_O_Si_bridges": 40, "oxygens_on_one_Si": 16, "O_O_bonds": 0}, "structure_from_the_learned_potentials": {"cell_angstrom": [10.5, 10.5, 29.0], "elements": "Si Si Si O Si O Si O O O O Si Si Si Si O O Si O Si Si O O Si O Si O O Si O O Si O Si O Si Si O Si Si Si O O O O O O O O Si O O O O Si O O O O O O O O O O O O O O O O O O Hf Hf O O O O O O O O O Hf O O O O O O O O Hf O O O Hf O Hf O O Hf O Hf Hf Hf O O O Hf O O Hf Hf O O Hf O O Hf Hf O O O Hf Hf O O Hf Hf O Hf O O O O Hf Hf O O Hf O O O O O O O B O O B O B O O O B Zr O B B O Zr", "tags": "101111000111011101011101101001101000010001110000010101001001000001010111211112112111222122212111221211221122222222112222112121111211212112121221111111111111111111111", "positions_angstrom": [[2.997, 6.932, 11.437], [4.583, 10.281, 6.345], [5.624, 5.837, 11.254], [9.148, 0.769, 14.57], [8.052, 0.18, 13.526], [8.307, 4.157, 10.354], [7.96, 3.932, 8.731], [3.571, 0.845, 5.587], [2.392, 4.998, 7.849], [3.418, 4.813, 13.719], [5.881, 6.728, 9.924], [8.025, 8.487, 15.342], [2.43, 1.911, 6.104], [2.32, 4.341, 12.561], [4.362, 2.973, 10.762], [2.97, 0.677, 10.023], [4.439, 0.126, 7.948], [9.598, 5.984, 14.214], [9.932, 1.533, 7.603], [8.436, 5.411, 11.428], [9.834, 10.324, 11.025], [3.347, 10.485, 13.801], [4.771, 2.489, 9.126], [3.052, 9.325, 15.0], [5.289, 4.269, 10.958], [3.667, 1.329, 8.749], [3.177, 6.48, 9.892], [2.744, 3.464, 5.676], [8.448, 7.494, 6.902], [7.3, 9.457, 14.268], [1.366, 3.461, 13.554], [3.612, 7.319, 6.632], [1.922, 5.853, 12.078], [7.721, 10.218, 6.163], [0.664, 5.128, 5.983], [2.115, 6.365, 8.68], [6.062, 6.389, 8.37], [0.696, 0.384, 11.714], [2.249, 4.91, 6.224], [8.604, 1.15, 8.457], [9.87, 1.815, 5.999], [2.849, 3.542, 11.242], [10.249, 8.911, 10.349], [8.886, 6.702, 10.568], [9.361, 3.34, 5.662], [0.924, 1.578, 5.534], [7.606, 2.42, 8.272], [9.434, 7.773, 8.18], [8.337, 8.736, 5.861], [9.942, 7.484, 9.656], [4.711, 6.505, 7.51], [4.448, 1.746, 11.882], [7.852, 10.403, 7.776], [8.732, 10.134, 12.181], [9.651, 4.77, 6.406], [9.295, 4.494, 7.978], [0.71, 6.511, 9.446], [6.132, 10.405, 5.818], [3.072, 6.178, 5.576], [8.682, 7.295, 14.49], [4.128, 8.732, 6.046], [7.008, 7.414, 7.596], [8.808, 6.131, 6.071], [6.715, 4.896, 8.36], [2.352, 7.602, 7.642], [2.627, 8.5, 11.585], [8.712, 0.802, 5.42], [4.995, 1.44, 19.883], [2.51, 1.845, 7.731], [9.126, 0.816, 9.944], [6.993, 5.765, 12.085], [9.389, 5.285, 12.739], [8.719, 1.651, 23.507], [3.32, 6.899, 19.427], [6.003, 8.286, 18.11], [9.139, 4.13, 17.523], [7.695, 8.913, 19.033], [8.688, 3.402, 21.552], [5.273, 3.481, 14.22], [7.04, 4.699, 16.478], [1.034, 8.637, 23.58], [0.342, 10.247, 18.333], [6.902, 6.528, 18.763], [1.878, 5.427, 19.25], [4.843, 5.139, 22.036], [8.722, 8.643, 23.516], [8.686, 10.39, 21.56], [9.186, 4.911, 15.367], [5.963, 3.392, 21.74], [3.473, 1.644, 23.518], [8.692, 6.901, 21.551], [9.786, 1.726, 19.917], [0.718, 6.895, 21.751], [0.558, 5.152, 17.666], [4.549, 6.83, 17.863], [9.609, 5.131, 19.833], [3.474, 8.634, 23.507], [7.432, 6.892, 23.133], [7.355, 1.201, 19.17], [10.099, 5.147, 22.038], [1.1, 3.299, 18.27], [9.636, 1.217, 16.839], [7.427, 3.397, 23.133], [3.44, 6.873, 21.558], [8.7, 7.026, 19.437], [3.505, 10.436, 19.36], [10.099, 8.642, 22.049], [3.433, 10.396, 21.562], [3.434, 3.383, 21.553], [3.472, 5.13, 23.513], [10.099, 1.645, 22.045], [1.032, 1.645, 23.575], [1.029, 5.145, 23.57], [7.43, 10.394, 23.141], [5.109, 1.584, 13.868], [9.96, 6.982, 17.806], [0.711, 3.395, 21.754], [2.184, 10.39, 23.15], [6.283, 8.64, 23.564], [0.712, 10.392, 21.767], [8.543, 3.346, 19.402], [5.565, 4.923, 17.874], [6.278, 5.143, 23.562], [1.854, 6.719, 16.976], [8.719, 5.151, 23.503], [2.461, 6.19, 15.153], [2.894, 3.551, 19.448], [2.296, 1.528, 19.542], [4.356, 5.195, 15.75], [2.182, 6.886, 23.143], [0.834, 8.528, 17.44], [4.248, 9.538, 16.109], [4.842, 1.644, 22.042], [9.957, 8.596, 20.003], [6.28, 1.65, 23.566], [6.758, 3.856, 19.081], [4.643, 8.579, 19.916], [4.85, 8.638, 22.04], [9.058, 10.393, 19.42], [5.958, 10.394, 21.756], [2.329, 8.672, 18.825], [2.183, 3.391, 23.141], [5.964, 6.889, 21.742], [4.423, 5.172, 19.925], [4.069, 3.56, 17.95], [4.468, 6.612, 12.069], [9.195, 9.436, 16.132], [3.165, 0.675, 17.402], [1.451, 2.073, 15.535], [9.339, 0.352, 15.861], [5.492, 10.392, 18.291], [6.909, 1.269, 13.263], [8.359, 4.576, 16.428], [1.418, 4.413, 15.815], [6.031, 0.9, 19.113], [4.896, 1.288, 15.822], [3.189, 7.857, 14.396], [0.622, 6.453, 14.4], [4.206, 0.383, 16.522], [1.152, 1.475, 17.483], [1.627, 9.432, 15.818], [1.382, 3.287, 14.981], [4.463, 4.464, 14.632], [6.927, 8.059, 16.4], [2.591, 10.46, 11.792]]}, "structure_after_r2SCAN": {"cell_angstrom": [10.5, 10.5, 29.0], "elements": "Si Si Si O Si O Si O O O O Si Si Si Si O O Si O Si Si O O Si O Si O O Si O O Si O Si O Si Si O Si Si Si O O O O O O O O Si O O O O Si O O O O O O O O O O O O O O O O O O Hf Hf O O O O O O O O O Hf O O O O O O O O Hf O O O Hf O Hf O O Hf O Hf Hf Hf O O O Hf O O Hf Hf O O Hf O O Hf Hf O O O Hf Hf O O Hf Hf O Hf O O O O Hf Hf O O Hf O O O O O O O B O O B O B O O O B Zr O B B O Zr", "tags": "101111000111011101011101101001101000010001110000010101001001000001010111211112112111222122212111221211221122222222112222112121111211212112121221111111111111111111111", "positions_angstrom": [[3.074, 6.914, 11.416], [4.583, 10.281, 6.345], [5.699, 5.781, 11.268], [9.086, 0.688, 14.535], [8.128, 0.08, 13.379], [8.328, 4.133, 10.327], [7.96, 3.932, 8.731], [3.571, 0.845, 5.587], [2.392, 4.998, 7.849], [3.486, 4.641, 13.58], [5.911, 6.677, 9.934], [8.143, 8.288, 15.014], [2.43, 1.911, 6.104], [2.346, 4.287, 12.435], [4.388, 2.95, 10.741], [2.985, 0.6, 9.986], [4.439, 0.126, 7.948], [9.813, 5.905, 13.984], [9.932, 1.533, 7.603], [8.507, 5.399, 11.357], [9.952, 10.303, 10.952], [3.599, 10.353, 13.763], [4.771, 2.489, 9.126], [3.325, 9.168, 14.931], [5.354, 4.204, 11.017], [3.667, 1.329, 8.749], [3.205, 6.502, 9.859], [2.744, 3.464, 5.676], [8.448, 7.494, 6.902], [7.359, 9.334, 14.065], [1.348, 3.402, 13.384], [3.612, 7.319, 6.632], [1.998, 5.824, 12.019], [7.721, 10.218, 6.163], [0.664, 5.128, 5.983], [2.115, 6.365, 8.68], [6.062, 6.389, 8.37], [0.794, 0.396, 11.653], [2.249, 4.91, 6.224], [8.604, 1.15, 8.457], [9.87, 1.815, 5.999], [2.862, 3.509, 11.106], [10.381, 8.904, 10.267], [8.875, 6.728, 10.518], [9.361, 3.34, 5.662], [0.924, 1.578, 5.534], [7.606, 2.42, 8.272], [9.434, 7.773, 8.18], [8.337, 8.736, 5.861], [9.977, 7.478, 9.635], [4.711, 6.505, 7.51], [4.429, 1.695, 11.834], [7.852, 10.403, 7.776], [8.93, 9.984, 12.137], [9.651, 4.77, 6.406], [9.295, 4.494, 7.978], [0.709, 6.464, 9.435], [6.132, 10.405, 5.818], [3.072, 6.178, 5.576], [8.889, 7.225, 14.097], [4.128, 8.732, 6.046], [7.008, 7.414, 7.596], [8.808, 6.131, 6.071], [6.715, 4.896, 8.36], [2.352, 7.602, 7.642], [2.693, 8.476, 11.594], [8.712, 0.802, 5.42], [5.02, 1.329, 19.501], [2.51, 1.845, 7.731], [9.154, 0.793, 9.934], [7.088, 5.727, 12.077], [9.607, 5.211, 12.518], [8.804, 1.54, 23.102], [3.37, 6.762, 19.038], [5.998, 8.183, 17.616], [9.252, 3.884, 17.153], [7.709, 8.842, 18.543], [8.773, 3.29, 21.147], [5.378, 3.315, 14.048], [7.165, 4.556, 16.13], [1.119, 8.526, 23.175], [0.524, 10.149, 17.947], [6.878, 6.463, 18.4], [1.946, 5.269, 19.054], [4.928, 5.028, 21.631], [8.807, 8.532, 23.111], [8.771, 10.279, 21.155], [9.338, 4.816, 15.082], [6.048, 3.281, 21.335], [3.558, 1.532, 23.114], [8.776, 6.79, 21.146], [9.873, 1.579, 19.523], [0.803, 6.784, 21.346], [0.571, 5.016, 17.505], [4.577, 6.72, 17.456], [9.682, 5.036, 19.395], [3.559, 8.523, 23.102], [7.517, 6.781, 22.728], [7.361, 1.123, 18.838], [10.184, 5.036, 21.633], [1.183, 3.162, 18.012], [9.334, 0.898, 16.888], [7.512, 3.285, 22.728], [3.524, 6.761, 21.154], [8.694, 6.962, 19.031], [3.515, 10.265, 19.036], [10.184, 8.531, 21.644], [3.518, 10.285, 21.157], [3.519, 3.272, 21.148], [3.557, 5.019, 23.108], [10.184, 1.533, 21.64], [1.117, 1.534, 23.17], [1.114, 5.034, 23.166], [7.515, 10.283, 22.736], [5.268, 1.414, 13.756], [9.947, 6.826, 17.405], [0.796, 3.283, 21.349], [2.268, 10.279, 22.745], [6.368, 8.529, 23.159], [0.797, 10.281, 21.362], [8.606, 3.188, 19.017], [5.656, 4.817, 17.504], [6.363, 5.032, 23.157], [1.958, 6.574, 16.89], [8.804, 5.04, 23.098], [2.643, 6.084, 15.079], [3.005, 3.436, 19.101], [2.369, 1.399, 19.218], [4.547, 5.065, 15.532], [2.267, 6.775, 22.738], [0.86, 8.367, 17.166], [4.52, 9.28, 16.088], [4.927, 1.533, 21.637], [10.0, 8.502, 19.521], [6.365, 1.538, 23.16], [6.847, 3.754, 18.712], [4.749, 8.503, 19.483], [4.935, 8.527, 21.635], [9.117, 10.325, 18.848], [6.043, 10.282, 21.351], [2.354, 8.537, 18.597], [2.268, 3.279, 22.736], [6.049, 6.778, 21.337], [4.531, 5.065, 19.524], [4.144, 3.443, 17.583], [4.534, 6.564, 12.052], [9.294, 9.219, 15.874], [3.329, 0.567, 17.095], [1.3, 1.98, 15.336], [9.234, 0.151, 15.775], [5.495, 10.416, 17.772], [7.013, 1.149, 12.968], [8.483, 4.411, 16.091], [1.546, 4.3, 15.643], [6.053, 0.885, 18.706], [5.27, 1.025, 15.672], [3.459, 7.702, 14.311], [0.813, 6.39, 14.303], [4.674, 0.171, 16.582], [1.363, 1.344, 17.244], [1.844, 9.238, 15.635], [1.359, 3.216, 14.804], [4.579, 4.308, 14.429], [7.073, 7.718, 16.019], [2.678, 10.444, 11.779]]}, "run_times": ["melt and quench of 2 cells with the learned potential PET-MAD, 64 runs (165 atoms): 2,003 to 8,393 s each on 4 vCPUs (AMD EPYC, Intel Xeon).", "r²SCAN relaxation, 128 runs (165 atoms): 113 to 844 s each on 16 vCPUs (AMD EPYC, Intel Xeon).", "HSE06 single point, 4 runs (165 atoms): 447 to 680 s each on 16 vCPUs (AMD EPYC, Intel Xeon)."]}